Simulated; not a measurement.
{"formula": "ZrWRh6", "space_group": "P4/mmm", "property": "electric field gradients and quadrupole couplings", "method": {"name": "r²SCAN", "program": "dft", "known_error": "In our tests on 74 crystals, 83 quadrupole couplings of various elements lay typically 10% from the measured ones, and within 25% four times in five, though small ones can be far off."}, "notes": ["The gradients are for atoms at rest. Vzz is the tensor's principal value of largest size. A coupling is the size of eQVzz/h, for the isotope's tabulated quadrupole moment Q (Stone, IAEA, INDC(NDS)-0833, 2021). A site's number counts its element's sites in the structure's order.", "Spin–orbit coupling is left out, which can move the gradients at and beside W. In our tests it moved some heavy elements' by next to nothing, and Bi's in Bi₂Se₃ by over half.", "We haven't compared a gradient at W with measurement, so the known error doesn't cover it."], "caution": "Some of these results are doubtful; see the notes after them.", "structure": {"cell": {"a": 5.492, "c": 3.87}, "sites": [["Zr", "1a", 0, 0, 0], ["W", "1c", 0.5, 0.5, 0], ["Rh", "2f", 0, 0.5, 0], ["Rh", "4k", 0.2585, 0.2585, 0.5]], "relaxed_in": "r²SCAN", "starting_structure": "a guess, made by putting other elements into another crystal's structure, and relaxing or resizing it with learned potentials"}, "values": {"sites": {"Zr": {"Vzz_1e21_V_per_m2": -0.72, "asymmetry": 0.0, "Vzz_axis": "along c", "isotope": "91Zr", "quadrupole_coupling_size_MHz": 3.05, "highest_NQR_line_MHz": 0.915}, "W": {"Vzz_1e21_V_per_m2": 2.35, "asymmetry": 0.0}, "Rh1": {"Vzz_1e21_V_per_m2": 3.47, "asymmetry": 0.85}, "Rh2": {"Vzz_1e21_V_per_m2": -3.37, "asymmetry": 0.06}}}, "ground_state": {"method": "r²SCAN", "program": "dft", "energy_above_hull_meV_per_atom": 0, "magnetic_order": "none"}, "notes_on_the_results": {"notes": ["At W, Rh1 and Rh2, a coarser mesh of k-points may change the gradient by up to a quarter, or by 0.04 × 10²¹ V/m² where it is small.", "Where the asymmetry is near 1, Vzz's sign and axis say little."]}, "run_times": {"this_property": ["r²SCAN single point with electric field gradients (8 atoms, 3,388 k-points): 10 s on 16 vCPUs (AMD EPYC).", "r²SCAN single point with electric field gradients (8 atoms, 1,536 k-points): 30 s on 4 vCPUs (AMD EPYC).", "Together these used 4.7 vCPU-minutes."]}}